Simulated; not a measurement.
{"material": "ZrAs on AlGaN₂(10-10)", "family": "contacts to nitride semiconductors", "design": {"semiconductor": "AlGaN2", "face": "(10-10)", "contact": "ZrAs"}, "name": "ZrAs on AlGaN₂(10-10)", "semiconductor": "AlGaN2", "semiconductor_face": "(10-10)", "contact": "ZrAs", "contact_structure": "relaxed from COD 9008970", "contact_space_group": "P6_3/mmc", "spin": "none, so any magnetic order is left out", "terminating_element": null, "segregated_element": null, "method": "Periodic cells of alternating semiconductor and contact, each with two interfaces and its own orientation of the contact, which takes the strain. The learned potential PET-MAD chose each cell's endings and arrangement. Our DFT code then relaxed all but the semiconductor's middle in r²SCAN (PAW, 480 eV). A barrier joins r²SCAN's Fermi level to the bulk's HSE06 band edges through the electrostatic potential in that middle, with spin–orbit coupling in the valence edge. It is the named face's, and the interface energy is the mean of that face's and the opposite one's. The interface energy is against the bulk semiconductor and the strained contact, whose strain energy is the learned potential's, at the chemical potentials given, which are in the middle of any range that is left free, and against the pure element for any added atoms. That with no reservoir has each cell at the potentials that favour it least, of those that the two crystals allow with the difference between the two mixed elements held as given. A relaxation has settled once its forces are under 0.12 eV/Å and the next step promises under 0.03 eV, or once they are under 0.35 eV/Å and two steps have gained under 0.03 eV.", "check_against_measurements": {"summary": "This method failed its comparison with measurements on such contacts. Against published electron barriers of 13 contacts on GaN and AlN, it was 1.16 eV off (root mean square), though studies of n-type and p-type layers differ by more than that among themselves. Within one study, the difference between two contacts was 1.00 eV off, which is worse than the 0.42 eV of predicting none. AlGaN₂, BN, most compounds and interface energies are unchecked. That comparison came before the search was made to favour stoichiometric faces, and a rerun of most of its cases was still worse than predicting none. The calculated gaps of GaN and AlN are 3.15 and 5.61 eV, against a measured 3.43 (Liu et al., MRS Proceedings) and 6.02 (Physical Review B 82, 075208, 2010). So these values are this method's, and aren't known to be a real contact's.", "properties": {}}, "notes": ["with one cell, the barrier is that of the arrangement found, and another search could give a different one", "this face is nonpolar, but the ordered crystal's two sides differ, so the barrier is one side's, and is rough, as the potential's slope in the semiconductor's middle is followed in a straight line to the face", "arsenic's chemical potential is against its layers as r²SCAN relaxed them, which lie much further apart than in grey arsenic", "every interface is clean and at 0 K; the search lets the outer 3 to 4 Å of each crystal mix, which for a reactive metal can take up most or all of the contact, as that may be only 11 Å thick", "the search is short and can miss the lowest arrangement, and the barriers have no image lowering or band bending", "the k-mesh is shifted to leave out the zone's centre, so states at a band's very edge aren't sampled; a negative barrier means that the Fermi level lies in the band, and its size is rough", "VASP supplied the band edges' small steps from the k-mesh to the true extrema, and the spin–orbit shift", "the two mixed elements' chemical potentials differ as the energies of formation of AlN and GaN do, or as nearly as the contact allows", "in choosing the cells, any more or less N than a stoichiometric face has was priced at whichever end of the semiconductor's range of chemical potentials favours it least", "AlGaN₂ is an ordered crystal, which stands for the alloy with equal parts"], "electron_barrier_eV": 0.77, "hole_barrier_eV": 3.41, "hse06_band_gap_eV": 4.18, "interface_energy_J_per_m2": 1.19, "interface_energy_with_no_reservoir_J_per_m2": 1.93, "values_are": "means over the cells", "cells_without_a_result": 0, "barrier_standard_error_eV": 0.27, "barrier_standard_error_is": "from the 0.27 eV by which such a contact's cells usually scatter", "chemical_potentials_against_the_elements_eV": {"Al": -2.6, "Ga": -0.65, "N": -0.65, "Zr": -1.34, "As": -1.34}, "cells": [{"contact_face": "(0001)", "contact_strains_percent": [6.5, -5.2], "area_angstrom2": 64.1, "formula": "Al36As35Ga38N77Zr38", "electron_barrier_eV": 0.77, "hole_barrier_eV": 3.41, "interface_energy_J_per_m2": 1.19, "rough_electron_barrier_at_the_opposite_face_eV": 1.58, "k_mesh": [4, 4, 1], "largest_force_eV_per_angstrom": 0.119, "relaxation_settled": true, "thickest_mixed_layer_angstrom": 0.0, "contact_atoms": 73, "contact_atoms_over_3.6_angstrom_from_the_semiconductors": 55, "structure_from_the_learned_potential": {"lattice_angstrom": [[-6.291, 0.0, 0.0], [-3.145, -10.195, 0.0], [-1.979, -4.295, 49.806]], "species": ["Zr", "Zr", "Zr", "Zr", "Zr", "As", "As", "As", "As", "As", "Zr", "Zr", "Zr", "Zr", "N", "Ga", "N", "Ga", "N", "N", "N", "Ga", "Ga", "N", "Al", "Al", "N", "Al", "Al", "N", "N", "N", "N", "Ga", "N", "Ga", "Ga", "N", "Ga", "Al", "Al", "N", "N", "Al", "Al", "N", "N", "N", "N", "N", "N", "Ga", "Ga", "Ga", "Ga", "Al", "N", "Al", "N", "Al", "N", "Al", "N", "Ga", "N", "Ga", "N", "Ga", "N", "Ga", "N", "Al", "N", "Al", "N", "Al", "N", "Al", "N", "Ga", "N", "Ga", "N", "Ga", "N", "Ga", "N", "Al", "N", "Al", "N", "Al", "N", "Al", "N", "Ga", "N", "Ga", "N", "Ga", "N", "Ga", "N", "Al", "N", "Al", "N", "Al", "N", "Al", "N", "Ga", "N", "Ga", "N", "Ga", "N", "Ga", "N", "Al", "N", "Al", "N", "Al", "N", "Al", "N", "Ga", "N", "Ga", "N", "Ga", "N", "Ga", "N", "Al", "Al", "Al", "Al", "N", "N", "N", "N", "N", "N", "N", "Ga", "N", "Ga", "Ga", "Ga", "Al", "Al", "Al", "Al", "N", "N", "N", "N", "N", "N", "N", "N", "Ga", "Ga", "Zr", "Zr", "Zr", "Zr", "As", "As", "As", "As", "As", "Zr", "Zr", "Zr", "Zr", "Zr", "As", "As", "As", "As", "As", "Zr", "Zr", "Zr", "Zr", "Zr", "As", "As", "As", "As", "As", "Zr", "Zr", "Zr", "Zr", "Zr", "As", "As", "As", "As", "As", "Zr", "Zr", "Zr", "Zr", "Zr", "As", "As", "As", "As", "As", "Zr", "Zr", "Zr", "Zr", "Zr", "As", "As", "As", "As", "As"], "cartesian_positions_angstrom": [[-5.396, -4.344, -17.967], [-2.155, -6.57, -17.954], [-2.164, -2.375, -17.953], [-5.429, -8.52, -17.948], [-5.467, -0.431, -17.929], [-3.139, -4.477, -16.554], [-3.31, -0.415, -16.466], [-3.329, -8.573, -16.387], [-6.228, -6.418, -16.38], [-6.343, -2.44, -16.238], [-1.467, -0.248, -14.516], [-7.797, -9.258, -14.452], [-4.789, -4.519, -14.436], [-7.922, -5.319, -14.429], [-7.833, -7.271, -13.855], [-3.192, -2.428, -13.287], [-6.106, -9.61, -13.217], [-6.535, -2.465, -13.212], [-3.096, -9.638, -13.195], [-3.196, -4.66, -13.154], [-6.447, -4.521, -13.157], [-5.936, -7.529, -13.113], [-3.403, -7.544, -13.105], [-3.158, -1.897, -11.394], [-3.107, -0.003, -11.375], [-6.262, -0.011, -11.356], [-6.303, -1.899, -11.355], [-6.324, -5.086, -11.31], [-3.167, -5.108, -11.299], [-6.26, -6.975, -11.303], [-3.156, -6.996, -11.285], [-7.831, -9.627, -10.478], [-4.694, -9.625, -10.454], [-4.724, -2.554, -10.464], [-4.742, -4.512, -10.442], [-7.85, -7.666, -10.447], [-1.594, -2.555, -10.446], [-1.598, -4.515, -10.429], [-4.712, -7.662, -10.363], [-4.706, 0.0, -8.634], [-1.565, -0.003, -8.622], [-4.719, -1.892, -8.647], [-1.58, -1.892, -8.639], [-4.727, -5.088, -8.606], [-7.871, -5.099, -8.605], [-7.859, -6.994, -8.632], [-4.718, -6.981, -8.588], [-3.136, -9.619, -7.73], [-6.285, -9.618, -7.727], [-6.299, -4.515, -7.717], [-3.152, -4.517, -7.716], [-6.293, -2.551, -7.724], [-3.151, -2.553, -7.718], [-3.136, -7.654, -7.704], [-6.296, -7.654, -7.7], [-3.146, -5.089, -5.893], [-3.143, -6.984, -5.902], [-6.291, -5.088, -5.893], [-6.293, -6.983, -5.9], [-3.143, -10.188, -5.9], [-6.291, -1.888, -5.913], [-6.29, -10.188, -5.898], [-3.146, -1.887, -5.91], [-4.718, -7.645, -4.994], [-4.718, -9.611, -4.994], [-7.864, -7.645, -4.994], [-7.864, -9.611, -4.994], [-1.573, -2.548, -4.994], [-1.573, -4.514, -4.994], [-4.718, -2.548, -4.994], [-4.718, -4.514, -4.994], [-1.573, -5.086, -3.178], [-7.864, -6.978, -3.178], [-4.718, -5.086, -3.178], [-4.718, -6.978, -3.178], [-7.864, -10.184, -3.178], [-4.718, -1.881, -3.178], [-4.718, -10.184, -3.178], [-1.573, -1.881, -3.178], [-3.145, -7.645, -2.27], [-3.145, -9.611, -2.27], [-6.291, -7.645, -2.27], [-6.291, -9.611, -2.27], [-6.291, -2.548, -2.27], [-6.291, -4.514, -2.27], [-3.145, -2.548, -2.27], [-3.145, -4.514, -2.27], [-6.291, -5.086, -0.454], [-6.291, -6.978, -0.454], [-3.145, -5.086, -0.454], [-3.145, -6.978, -0.454], [-6.291, -10.184, -0.454], [-3.145, -1.881, -0.454], [-3.145, -10.184, -0.454], [-6.291, -1.881, -0.454], [-7.864, -7.645, 0.454], [-7.864, -9.611, 0.454], [-4.718, -7.645, 0.454], [-4.718, -9.611, 0.454], [-4.718, -2.548, 0.454], [-4.718, -4.514, 0.454], [-1.573, -2.548, 0.454], [-1.573, -4.514, 0.454], [-4.718, -5.086, 2.27], [-4.718, -6.978, 2.27], [-1.573, -5.086, 2.27], [-7.864, -6.978, 2.27], [-4.718, -10.184, 2.27], [-1.573, -1.881, 2.27], [-7.864, -10.184, 2.27], [-4.718, -1.881, 2.27], [-6.291, -7.645, 3.178], [-6.291, -9.611, 3.178], [-3.145, -7.645, 3.178], [-3.145, -9.611, 3.178], [-3.145, -2.548, 3.178], [-3.145, -4.514, 3.178], [-6.291, -2.548, 3.178], [-6.291, -4.514, 3.178], [-3.145, -5.086, 4.994], [-3.145, -6.978, 4.994], [-6.291, -5.086, 4.994], [-6.291, -6.978, 4.994], [-3.145, -10.184, 4.994], [-6.291, -1.881, 4.994], [-6.291, -10.184, 4.994], [-3.145, -1.881, 4.994], [-4.718, -7.643, 5.892], [-4.71, -9.609, 5.903], [-7.862, -7.642, 5.891], [-7.872, -9.607, 5.9], [-1.573, -2.544, 5.895], [-1.565, -4.507, 5.902], [-4.72, -2.545, 5.89], [-4.725, -4.508, 5.902], [-4.737, 0.012, 7.679], [-7.841, -5.087, 7.68], [-4.729, -5.087, 7.682], [-1.552, 0.007, 7.683], [-7.863, -6.98, 7.752], [-4.71, -6.978, 7.756], [-4.735, -1.881, 7.761], [-1.579, -1.886, 7.768], [-6.289, -9.58, 8.507], [-3.139, -4.498, 8.528], [-6.284, -4.526, 8.65], [-3.142, -7.694, 8.62], [-3.142, -9.644, 8.653], [-3.168, -2.553, 8.626], [-6.286, -7.622, 8.639], [-6.296, -2.562, 8.651], [-6.306, -10.131, 10.233], [-3.124, -5.135, 10.238], [-6.283, -5.078, 10.472], [-6.284, 0.035, 10.497], [-3.117, -7.027, 10.495], [-6.338, -1.893, 10.565], [-6.295, -6.972, 10.581], [-3.21, -1.828, 10.583], [-1.642, -4.528, 11.227], [-4.596, -4.545, 11.233], [-4.798, -9.574, 11.236], [-7.77, -9.623, 11.273], [-1.635, -2.617, 11.364], [-7.865, -7.717, 11.468], [-4.7, -7.569, 11.773], [-4.814, -2.536, 11.827], [-2.981, -0.214, 12.948], [-2.915, -4.816, 13.04], [-1.937, -2.517, 13.95], [-8.276, -7.021, 13.96], [-5.298, -0.699, 14.095], [-5.306, -4.656, 14.13], [-5.155, -8.584, 14.347], [-4.166, -2.656, 15.66], [-7.386, -4.626, 15.695], [-4.168, -6.577, 15.713], [-7.433, -8.901, 15.722], [-1.066, -0.644, 15.744], [-6.364, -2.652, 17.363], [-3.25, -0.634, 17.402], [-3.269, -8.742, 17.38], [-6.407, -6.717, 17.32], [-3.233, -4.638, 17.421], [-4.222, -2.639, 19.118], [-1.076, -0.595, 19.094], [-7.371, -8.742, 19.083], [-4.239, -6.713, 19.078], [-7.346, -4.685, 19.086], [-5.187, -4.679, 20.593], [-2.035, -2.642, 20.58], [-5.19, -0.587, 20.581], [-5.198, -8.753, 20.577], [-8.349, -6.711, 20.572], [-6.159, -2.63, 22.071], [-3.016, -0.6, 22.066], [-3.021, -8.75, 22.064], [-6.17, -6.717, 22.061], [-3.012, -4.673, 22.07], [-3.994, -2.638, 23.781], [-0.851, -0.597, 23.778], [-7.142, -8.755, 23.775], [-3.999, -6.715, 23.774], [-7.139, -4.677, 23.779], [-6.166, -2.633, 25.488], [-3.019, -0.596, 25.488], [-3.018, -8.75, 25.483], [-6.162, -6.712, 25.485], [-3.019, -4.679, 25.484], [-5.19, -4.668, 26.978], [-2.052, -2.636, 26.975], [-5.195, -0.589, 26.976], [-5.189, -8.755, 26.973], [-8.332, -6.72, 26.976], [-4.228, -2.615, 28.464], [-1.077, -0.599, 28.464], [-7.355, -8.755, 28.465], [-4.221, -6.715, 28.447], [-7.372, -4.675, 28.45], [-6.41, -2.667, 30.179], [-3.222, -0.586, 30.21], [-3.239, -8.758, 30.182], [-6.365, -6.692, 30.182], [-3.266, -4.662, 30.168]]}, "structure_relaxed_in_r2scan": {"lattice_angstrom": [[-6.291, 0.0, 0.0], [-3.145, -10.195, 0.0], [-2.066, -4.412, 49.783]], "species": ["Zr", "Zr", "Zr", "Zr", "Zr", "As", "As", "As", "As", "As", "Zr", "Zr", "Zr", "Zr", "N", "Ga", "N", "Ga", "N", "N", "N", "Ga", "Ga", "N", "Al", "Al", "N", "Al", "Al", "N", "N", "N", "N", "Ga", "N", "Ga", "Ga", "N", "Ga", "Al", "Al", "N", "N", "Al", "Al", "N", "N", "N", "N", "N", "N", "Ga", "Ga", "Ga", "Ga", "Al", "N", "Al", "N", "Al", "N", "Al", "N", "Ga", "N", "Ga", "N", "Ga", "N", "Ga", "N", "Al", "N", "Al", "N", "Al", "N", "Al", "N", "Ga", "N", "Ga", "N", "Ga", "N", "Ga", "N", "Al", "N", "Al", "N", "Al", "N", "Al", "N", "Ga", "N", "Ga", "N", "Ga", "N", "Ga", "N", "Al", "N", "Al", "N", "Al", "N", "Al", "N", "Ga", "N", "Ga", "N", "Ga", "N", "Ga", "N", "Al", "N", "Al", "N", "Al", "N", "Al", "N", "Ga", "N", "Ga", "N", "Ga", "N", "Ga", "N", "Al", "Al", "Al", "Al", "N", "N", "N", "N", "N", "N", "N", "Ga", "N", "Ga", "Ga", "Ga", "Al", "Al", "Al", "Al", "N", "N", "N", "N", "N", "N", "N", "N", "Ga", "Ga", "Zr", "Zr", "Zr", "Zr", "As", "As", "As", "As", "As", "Zr", "Zr", "Zr", "Zr", "Zr", "As", "As", "As", "As", "As", "Zr", "Zr", "Zr", "Zr", "Zr", "As", "As", "As", "As", "As", "Zr", "Zr", "Zr", "Zr", "Zr", "As", "As", "As", "As", "As", "Zr", "Zr", "Zr", "Zr", "Zr", "As", "As", "As", "As", "As", "Zr", "Zr", "Zr", "Zr", "Zr", "As", "As", "As", "As", "As"], "cartesian_positions_angstrom": [[-5.349, -4.141, -17.87], [-2.11, -6.45, -17.905], [-2.09, -2.248, -17.874], [-5.362, -8.459, -17.894], [-5.417, -0.318, -17.874], [-3.059, -4.362, -16.496], [-3.279, -0.358, -16.432], [-3.287, -8.448, -16.335], [-6.158, -6.264, -16.378], [-6.266, -2.266, -16.055], [-1.473, -0.29, -14.572], [-7.805, -9.395, -14.426], [-4.771, -4.412, -14.462], [-7.903, -5.402, -14.426], [-7.831, -7.333, -13.859], [-3.144, -2.428, -13.283], [-6.123, -9.602, -13.174], [-6.714, -2.504, -13.197], [-3.125, -9.677, -13.162], [-3.191, -4.592, -13.154], [-6.426, -4.484, -13.162], [-5.947, -7.592, -13.097], [-3.406, -7.634, -13.104], [-3.162, -1.89, -11.375], [-3.116, 0.0, -11.372], [-6.28, -0.019, -11.354], [-6.315, -1.908, -11.376], [-6.312, -5.079, -11.332], [-3.168, -5.102, -11.334], [-6.26, -6.965, -11.293], [-3.157, -6.991, -11.288], [-7.845, -9.623, -10.462], [-4.701, -9.617, -10.432], [-4.73, -2.557, -10.483], [-4.737, -4.51, -10.439], [-7.853, -7.662, -10.459], [-1.604, -2.556, -10.442], [-1.596, -4.516, -10.432], [-4.711, -7.655, -10.37], [-4.712, 0.002, -8.639], [-1.569, 0.001, -8.623], [-4.726, -1.893, -8.648], [-1.58, -1.891, -8.629], [-4.726, -5.086, -8.619], [-7.872, -5.098, -8.621], [-7.861, -6.994, -8.626], [-4.717, -6.98, -8.579], [-3.139, -9.617, -7.72], [-6.289, -9.616, -7.718], [-6.3, -4.514, -7.715], [-3.151, -4.514, -7.715], [-6.293, -2.553, -7.726], [-3.156, -2.553, -7.725], [-3.136, -7.654, -7.707], [-6.297, -7.653, -7.706], [-3.146, -5.089, -5.902], [-3.143, -6.984, -5.894], [-6.292, -5.088, -5.902], [-6.293, -6.983, -5.893], [-3.144, -10.189, -5.905], [-6.291, -1.888, -5.905], [-6.291, -10.189, -5.904], [-3.147, -1.888, -5.905], [-4.718, -7.645, -4.994], [-4.718, -9.611, -4.994], [-7.864, -7.645, -4.994], [-7.864, -9.611, -4.994], [-1.573, -2.548, -4.994], [-1.573, -4.514, -4.994], [-4.718, -2.548, -4.994], [-4.718, -4.514, -4.994], [-1.573, -5.086, -3.178], [-7.864, -6.978, -3.178], [-4.718, -5.086, -3.178], [-4.718, -6.978, -3.178], [-7.864, -10.184, -3.178], [-4.718, -1.881, -3.178], [-4.718, -10.184, -3.178], [-1.573, -1.881, -3.178], [-3.145, -7.645, -2.27], [-3.145, -9.611, -2.27], [-6.291, -7.645, -2.27], [-6.291, -9.611, -2.27], [-6.291, -2.548, -2.27], [-6.291, -4.514, -2.27], [-3.145, -2.548, -2.27], [-3.145, -4.514, -2.27], [-6.291, -5.086, -0.454], [-6.291, -6.978, -0.454], [-3.145, -5.086, -0.454], [-3.145, -6.978, -0.454], [-6.291, -10.184, -0.454], [-3.145, -1.881, -0.454], [-3.145, -10.184, -0.454], [-6.291, -1.881, -0.454], [-7.864, -7.645, 0.454], [-7.864, -9.611, 0.454], [-4.718, -7.645, 0.454], [-4.718, -9.611, 0.454], [-4.718, -2.548, 0.454], [-4.718, -4.514, 0.454], [-1.573, -2.548, 0.454], [-1.573, -4.514, 0.454], [-4.718, -5.086, 2.27], [-4.718, -6.978, 2.27], [-1.573, -5.086, 2.27], [-7.864, -6.978, 2.27], [-4.718, -10.184, 2.27], [-1.573, -1.881, 2.27], [-7.864, -10.184, 2.27], [-4.718, -1.881, 2.27], [-6.291, -7.645, 3.178], [-6.291, -9.611, 3.178], [-3.145, -7.645, 3.178], [-3.145, -9.611, 3.178], [-3.145, -2.548, 3.178], [-3.145, -4.514, 3.178], [-6.291, -2.548, 3.178], [-6.291, -4.514, 3.178], [-3.145, -5.086, 4.994], [-3.145, -6.978, 4.994], [-6.291, -5.086, 4.994], [-6.291, -6.978, 4.994], [-3.145, -10.184, 4.994], [-6.291, -1.881, 4.994], [-6.291, -10.184, 4.994], [-3.145, -1.881, 4.994], [-4.719, -7.642, 5.907], [-4.709, -9.605, 5.888], [-7.861, -7.64, 5.907], [-7.87, -9.603, 5.886], [-1.574, -2.544, 5.911], [-1.564, -4.506, 5.892], [-4.72, -2.545, 5.907], [-4.723, -4.506, 5.891], [-4.732, 0.019, 7.681], [-7.834, -5.076, 7.692], [-4.722, -5.078, 7.69], [-1.547, 0.013, 7.684], [-7.854, -6.973, 7.744], [-4.705, -6.972, 7.746], [-4.732, -1.877, 7.748], [-1.58, -1.884, 7.756], [-6.282, -9.561, 8.484], [-3.134, -4.485, 8.516], [-6.272, -4.519, 8.635], [-3.136, -7.679, 8.642], [-3.136, -9.627, 8.621], [-3.168, -2.536, 8.666], [-6.278, -7.604, 8.668], [-6.296, -2.557, 8.672], [-6.294, -10.119, 10.216], [-3.105, -5.124, 10.243], [-6.256, -5.06, 10.492], [-6.27, 0.035, 10.481], [-3.107, -7.016, 10.472], [-6.346, -1.884, 10.527], [-6.264, -6.965, 10.572], [-3.225, -1.805, 10.541], [-1.618, -4.502, 11.196], [-4.563, -4.522, 11.235], [-4.775, -9.55, 11.196], [-7.759, -9.613, 11.231], [-1.656, -2.582, 11.387], [-7.856, -7.705, 11.487], [-4.679, -7.593, 11.795], [-4.848, -2.511, 11.856], [-2.965, -0.285, 12.882], [-2.933, -4.784, 13.002], [-1.948, -2.536, 14.009], [-8.329, -7.012, 13.889], [-5.311, -0.728, 14.064], [-5.354, -4.614, 14.122], [-5.216, -8.597, 14.342], [-4.19, -2.674, 15.623], [-7.436, -4.562, 15.704], [-4.217, -6.511, 15.631], [-7.486, -8.948, 15.674], [-1.097, -0.685, 15.724], [-6.4, -2.632, 17.387], [-3.281, -0.641, 17.393], [-3.291, -8.714, 17.347], [-6.449, -6.702, 17.306], [-3.266, -4.637, 17.423], [-4.265, -2.627, 19.113], [-1.102, -0.558, 19.083], [-7.4, -8.729, 19.066], [-4.28, -6.696, 19.061], [-7.382, -4.674, 19.086], [-5.221, -4.668, 20.598], [-2.067, -2.621, 20.576], [-5.221, -0.573, 20.586], [-5.232, -8.737, 20.58], [-8.383, -6.701, 20.572], [-6.196, -2.621, 22.088], [-3.048, -0.587, 22.083], [-3.057, -8.741, 22.079], [-6.199, -6.708, 22.071], [-3.046, -4.66, 22.086], [-4.022, -2.622, 23.798], [-0.881, -0.583, 23.795], [-7.174, -8.736, 23.788], [-4.023, -6.697, 23.787], [-7.17, -4.662, 23.793], [-6.187, -2.626, 25.511], [-3.046, -0.58, 25.51], [-3.044, -8.734, 25.506], [-6.186, -6.697, 25.506], [-3.047, -4.672, 25.505], [-5.216, -4.659, 27.004], [-2.076, -2.617, 26.995], [-5.225, -0.578, 27.002], [-5.221, -8.744, 26.993], [-8.351, -6.706, 27.007], [-4.253, -2.599, 28.493], [-1.108, -0.573, 28.522], [-7.387, -8.747, 28.517], [-4.242, -6.716, 28.474], [-7.393, -4.652, 28.496], [-6.431, -2.653, 30.2], [-3.266, -0.573, 30.244], [-3.265, -8.735, 30.207], [-6.379, -6.674, 30.194], [-3.301, -4.668, 30.177]]}}], "notes_on_the_results": {"notes": ["the search could add or remove atoms at the chemical potentials given, as if from a reservoir, and the interface energy includes what that gained; had the two crystals been their only source, with pure elements left over or the alloy's proportions shifted, the same cells would give 1.93 J/m², or less if those elements reacted in turn"]}, "run_times": ["structure search with the learned potential PET-MAD (224 atoms): 979 s on 16 vCPUs (AMD EPYC).", "r²SCAN relaxation in our DFT code (224 atoms): 1,008 s on 16 vCPUs (Intel Xeon).", "r²SCAN single point in our DFT code (224 atoms): 818 s on 60 vCPUs (Intel Xeon)."]}